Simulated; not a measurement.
{"material": "amorphous Ge₄₀S₂₉Se₁₉Te₁₂", "family": "selector and phase-change alloys", "design": {"base": "Ge", "second": "Te", "second_percent": 12, "third": "Se", "third_percent": 19, "fourth": "S", "fourth_percent": 29}, "nominal_atomic_percent": {"Ge": 40.0, "S": 29.0, "Se": 19.0, "Te": 12.0}, "method": "One cell of this glass, which learned potentials quenched from the melt and DFT then relaxed. One cell's values scatter about the glass's. The melts were cooled under a load, which was chosen to bring six trial glasses near their measured densities. So fast a quench leaves more disorder than a real glass has, and the composition may really crystallise or unmix. VASP then calculated the cells in r²SCAN+rVV10 at one k-point, without spin. A cell counts as relaxed if no force is over 0.15 eV/Å. A learned potential proposes how the ions follow a strain or a field, and directions in which it slides are pinned. That can leave one cell's modulus a fifth too high. The moduli are Voigt's averages, an upper bound. Neighbours are counted within 0.4 Å of the sum of their covalent radii but not across four-membered rings, and their means are over the atoms. The mean bond length averages each kind of bond's median. The formation energy is from the elements' crystals and molecules, whose runs had their own cutoff and k-meshes, with no correction. The electrons' responses are plain r²SCAN's. The spectrum is of independent electrons on a finer mesh, with the empty bands raised by HSE06's shift. Tauc's line is fitted where α is 100,000 to 400,000 per cm. The index is at 1550 nm, from that spectrum alone. The index leaves out the defects' absorption, below the Tauc gap or under 0.25 eV in r²SCAN. A nearly gapless cell's index can be a fifth from the others'.", "check_against_measurements": {"summary": "Against measurements on chalcogenide films and glasses, this method's mean error, and its root-mean-square error in a change, were: density 3% low and 4% (32 cases, and 1 with no value); Young's modulus 14% low and 20% (32 cases); index 7% high and 11% (18 cases); dielectric constant κ 4% high and 24% (8 cases, and 2 with no value); Tauc gap 22% low and 29% (27 cases). Over amorphous materials of all sorts, they were 1% high and 2% for 50 bond lengths, and 1% high and 13% for 53 coordination numbers. Between like materials the Tauc gap did no better than predicting no change. There were too few cases to judge dielectric constant κ. No formation energy or thermal conductivity was compared.", "properties": {"density": {"bar": "met", "least_change_taken_as_resolved": "10%"}, "Young's modulus": {"bar": "missed, with an error in a change of 20%, against a bar of 13% and 44% for predicting no change", "least_change_taken_as_resolved": "22%"}, "refractive index": {"bar": "missed, with an error in a change of 11%, against a bar of 3.5% and 22% for predicting no change", "least_change_taken_as_resolved": "13%"}, "mean bond length": {"bar": "missed, with an error in a change of 2.7% among films, against a bar of 2% and 22% for predicting no change", "least_change_taken_as_resolved": "4%"}, "mean coordination number": {"bar": "missed, with an error in a change of 13% (15% among films), against a bar of 10% and 69% for predicting no change", "least_change_taken_as_resolved": "17%"}}, "failed": {"Tauc gap, between like materials": "an error in a change of 29%, against a bar of 9% and 24% for predicting no change"}}, "atoms_in_the_cell": {"Ge": 40, "S": 29, "Se": 19, "Te": 12}, "density_g_per_cm3": 4.029, "youngs_modulus_gpa": 21.278, "mean_coordination": 2.78, "mean_bond_length_angstrom": 2.395, "formation_energy_ev_per_atom": -0.161, "static_dielectric_constant": 12.787, "refractive_index": 2.784, "tauc_gap_ev": 1.43, "bulk_modulus_gpa": 15.516, "shear_modulus_gpa": 8.368, "electronic_dielectric_constant": 7.292, "hse06_gap_between_levels_at_gamma_ev": 1.203, "failures": [], "structure_from_the_learned_potential": {"cubic_cell_side_angstrom": 14.06, "positions_angstrom": {"Ge": [[10.159, 10.1, 9.56], [10.694, 6.792, 1.135], [4.624, 10.958, 12.462], [7.095, 2.842, 7.975], [5.037, 4.66, 13.924], [12.924, 6.733, 8.994], [1.165, 9.503, 11.412], [2.031, 4.296, 12.41], [8.702, 12.001, 13.478], [12.947, 12.492, 3.652], [6.196, 5.137, 7.22], [8.471, 5.402, 10.06], [4.777, 0.571, 5.278], [9.915, 11.258, 3.026], [7.832, 3.067, 3.351], [3.869, 10.99, 9.079], [6.734, 9.483, 3.626], [6.0, 11.319, 6.419], [2.734, 5.725, 9.399], [10.306, 13.745, 11.738], [3.203, 13.389, 0.766], [3.002, 3.358, 6.489], [11.138, 6.933, 11.714], [3.087, 7.926, 2.766], [9.328, 3.479, 5.221], [2.234, 6.0, 1.34], [8.086, 4.485, 1.381], [0.636, 9.098, 7.954], [1.81, 1.901, 2.866], [1.176, 13.936, 6.877], [7.22, 6.756, 1.542], [6.98, 9.854, 9.374], [13.84, 0.804, 10.396], [13.924, 0.222, 2.226], [1.743, 6.736, 5.917], [10.658, 1.108, 3.124], [11.879, 12.842, 8.55], [13.644, 6.985, 3.343], [10.509, 2.153, 9.318], [1.261, 0.632, 12.602]], "S": [[3.898, 11.916, 7.067], [13.602, 6.826, 5.574], [1.047, 7.503, 9.912], [8.278, 11.908, 1.604], [6.766, 7.081, 3.66], [3.069, 6.086, 4.349], [6.485, 6.027, 9.353], [2.55, 8.567, 6.814], [9.002, 9.963, 4.493], [8.524, 1.1, 2.544], [5.952, 9.222, 5.809], [8.331, 0.033, 12.761], [7.197, 11.766, 8.298], [0.839, 8.709, 2.807], [11.873, 8.516, 10.272], [1.668, 10.771, 9.377], [4.213, 3.97, 11.991], [10.782, 13.185, 4.357], [3.616, 4.171, 1.473], [10.808, 11.808, 12.744], [3.503, 0.755, 13.16], [3.279, 9.214, 12.422], [4.932, 9.031, 9.229], [8.92, 6.669, 11.853], [1.523, 5.025, 7.418], [1.786, 6.349, 13.169], [6.864, 3.373, 13.954], [3.276, 0.022, 2.863], [1.285, 4.118, 10.326]], "Se": [[11.883, 0.917, 1.142], [11.728, 1.584, 11.758], [12.172, 5.062, 10.782], [4.302, 12.597, 10.794], [12.079, 10.725, 2.258], [5.507, 6.991, 13.98], [11.281, 7.266, 3.344], [13.184, 12.494, 10.481], [4.849, 11.692, 0.654], [8.634, 8.45, 8.579], [10.332, 4.497, 0.637], [10.231, 5.332, 8.385], [11.489, 2.969, 4.357], [0.161, 5.022, 2.195], [8.959, 1.78, 6.855], [12.249, 7.669, 13.668], [9.702, 13.667, 9.415], [8.871, 8.265, 0.78], [1.187, 1.909, 5.358]], "Te": [[12.693, 0.863, 7.321], [5.508, 0.796, 8.055], [0.407, 2.833, 13.773], [8.788, 5.87, 6.248], [7.18, 10.103, 12.129], [0.689, 12.615, 0.303], [5.535, 3.031, 4.413], [11.322, 10.737, 7.264], [6.831, 13.027, 4.711], [8.036, 2.854, 10.525], [0.604, 11.738, 5.367], [3.284, 2.204, 8.967]]}}, "structure_relaxed_by_dft": {"cubic_cell_side_angstrom": 14.145, "positions_angstrom": {"Ge": [[10.259, 10.151, 9.642], [10.726, 6.817, 1.171], [4.689, 11.039, 12.526], [7.155, 2.887, 8.017], [5.013, 4.697, 14.02], [13.113, 6.82, 9.178], [1.259, 9.582, 11.519], [1.988, 4.33, 12.479], [8.79, 12.106, 13.512], [13.022, 12.556, 3.642], [6.261, 5.205, 7.277], [8.581, 5.423, 10.116], [4.782, 0.567, 5.429], [9.993, 11.373, 2.987], [7.838, 3.118, 3.393], [3.916, 11.027, 9.148], [6.79, 9.551, 3.652], [6.065, 11.371, 6.497], [2.779, 5.646, 9.422], [10.364, 13.885, 11.75], [3.226, 13.515, 0.72], [3.024, 3.378, 6.495], [11.201, 6.98, 11.83], [2.99, 7.927, 2.791], [9.388, 3.512, 5.224], [2.175, 5.994, 1.362], [8.079, 4.52, 1.403], [0.681, 9.061, 8.103], [1.834, 1.951, 2.797], [1.252, 14.057, 6.81], [7.226, 6.793, 1.563], [7.039, 9.906, 9.465], [13.933, 0.822, 10.412], [13.994, 0.252, 2.278], [1.709, 6.732, 5.971], [10.668, 1.091, 3.109], [12.012, 12.894, 8.566], [13.668, 7.0, 3.394], [10.598, 2.162, 9.292], [1.24, 0.66, 12.641]], "S": [[3.941, 11.927, 7.119], [13.651, 6.875, 5.636], [1.133, 7.539, 10.095], [8.334, 11.983, 1.546], [6.777, 7.114, 3.686], [3.04, 6.079, 4.396], [6.576, 6.043, 9.427], [2.584, 8.51, 6.932], [9.041, 10.124, 4.48], [8.519, 1.133, 2.572], [6.095, 9.269, 5.887], [8.368, 0.029, 12.767], [7.236, 11.841, 8.407], [0.774, 8.731, 2.826], [11.978, 8.594, 10.423], [1.714, 10.831, 9.432], [4.185, 4.05, 12.063], [10.824, 13.234, 4.339], [3.608, 4.191, 1.508], [10.89, 11.941, 12.753], [3.496, 0.774, 13.174], [3.394, 9.257, 12.486], [4.991, 9.066, 9.283], [8.982, 6.689, 11.937], [1.507, 4.994, 7.451], [1.719, 6.373, 13.285], [6.809, 3.371, 14.103], [3.347, 0.082, 2.795], [1.245, 4.135, 10.381]], "Se": [[11.917, 0.864, 1.145], [11.817, 1.602, 11.811], [12.27, 5.124, 10.909], [4.334, 12.659, 10.849], [12.141, 10.797, 2.223], [5.529, 7.018, 14.056], [11.304, 7.282, 3.388], [13.277, 12.589, 10.538], [4.907, 11.851, 0.602], [8.704, 8.502, 8.687], [10.34, 4.518, 0.67], [10.343, 5.406, 8.434], [11.534, 2.954, 4.325], [0.108, 5.023, 2.251], [9.006, 1.815, 6.858], [12.274, 7.73, 13.801], [9.823, 13.774, 9.405], [8.903, 8.287, 0.814], [1.185, 1.981, 5.323]], "Te": [[12.793, 0.782, 7.235], [5.543, 0.834, 8.148], [0.393, 2.847, 13.862], [8.869, 5.902, 6.298], [7.251, 10.134, 12.228], [0.695, 12.763, 0.296], [5.546, 3.045, 4.516], [11.449, 10.75, 7.341], [6.841, 13.117, 4.79], [8.139, 2.863, 10.556], [0.624, 11.801, 5.344], [3.307, 2.312, 9.014]]}}, "run_times": ["melt and quench on a learned NEP in LAMMPS, and an anneal on PET-MAD-S 1.6, 6 runs (100 atoms): 1,098 to 1,156 s each on 4 vCPUs (AMD EPYC).", "r²SCAN+rVV10 relaxation in VASP, 6 runs (100 atoms): 252 to 1,296 s each on 16 vCPUs (AMD EPYC, Intel Xeon).", "r²SCAN response to a field in VASP, 4 runs (100 atoms): 1,763 to 4,124 s each on 16 vCPUs (AMD EPYC, Intel Xeon).", "r²SCAN+rVV10 force constants in VASP, 4 runs (100 atoms): 565 to 999 s each on 16 vCPUs (AMD EPYC).", "r²SCAN+rVV10 elastic constants in VASP, 6 runs (100 atoms): 629 to 1,325 s each on 16 vCPUs (AMD EPYC, Intel Xeon).", "HSE06 levels in VASP, 4 runs (100 atoms): 194 to 246 s each on 16 vCPUs (AMD EPYC).", "r²SCAN optical spectrum in VASP, 4 runs (100 atoms): 544 to 1,343 s each on 16 vCPUs (AMD EPYC, Intel Xeon)."]}